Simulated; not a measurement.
{"formula": "CsOH·3H2O", "space_group": "P2_1/c", "property": "point defect", "of": {"defect": "interstitial Li"}, "method": {"name": "r²SCAN+rVV10 supercell at one k-point, searched from several starting structures in PBEsol, corrected for its size, and set against HSE06's band edges", "program": "VASP 6.6.1, with our DFT code for the band edges and the permittivity, and pydefect 0.10.1 for the correction"}, "notes": ["Charges from +1 to −1 were calculated, in a supercell of 96 atoms whose images lie 10.4 Å apart. There, at one mean-value k-point, away from Γ, VASP relaxed seven defect structures with PBEsol, and then, with r²SCAN+rVV10, the best at each charge that the defect held. A relaxation stops, often at its first step in the second functional, once it is predicted to gain under 4 meV more in the first or 8 meV in the second, and that gain is counted. One that runs out of steps may have up to 50 meV left. The size correction (after Kumagai and Oba) uses a static permittivity of 6.7 to 7.7 by axis.", "The remaining notes are on the crystal's structure and ground state.", "The gap in r²SCAN+rVV10 is typically 20 to 30% too narrow, by our tests."], "caution": "Some of these results are doubtful; see the notes after them.", "structure": {"cell": {"a": 8.597, "b": 5.923, "c": 12.125, "beta": 127.78}, "sites": [["Cs", "4e", 0.1822, 0.1578, 0.2428], ["O", "4e", 0.002, 0.7067, 0.0973], ["O", "4e", 0.2696, 0.6281, 0.4361], ["O", "4e", 0.3042, 0.5345, 0.111], ["O", "4e", 0.4957, 0.1831, 0.1369], ["H", "4e", 0.1129, 0.1207, 0.4807], ["H", "4e", 0.1152, 0.6448, 0.1048], ["H", "4e", 0.3013, 0.6491, 0.0518], ["H", "4e", 0.3419, 0.5129, 0.5102], ["H", "4e", 0.3532, 0.6577, 0.4073], ["H", "4e", 0.4294, 0.6295, 0.263], ["H", "4e", 0.4235, 0.1724, 0.6268]], "relaxed_in": "r²SCAN+rVV10", "starting_structure": "a measured one from the Crystallography Open Database"}, "values": {"host_band_gap_eV": 6.51, "stable_charges": [1, 0], "further_charges_may_be_stable": true, "transition_levels": [{"charges": "+1/0", "above_valence_band_eV": 6.27, "below_conduction_band_eV": 0.24}], "formation_energy_with_fermi_level_at_valence_band_top_eV": {"+1": -2.45, "0": 3.82}, "formation_energy_with_fermi_level_in_mid_gap_eV": 0.8, "growth_for_these_energies": {"favours_the_defect": "most", "chemical_potentials_from_elements_at_0_K_eV": {"Li": -2.46}, "in_equilibrium_with": ["H₂ gas at 1000 K and 1 bar", "solid CsOH·2H₂O from the Materials Project", "solid LiOH·H₂O from the Materials Project"]}, "unpaired_electrons": {"+1": 0, "0": 1}, "capture_of_a_carrier": {"charge_before": 0, "captures": "hole", "zero_phonon_line_eV": 6.27, "relaxation_energy_eV": 2.46, "mean_phonon_energy_meV": null, "huang_rhys_factor": null, "classical_barrier_to_nonradiative_capture_eV": null, "emission_peak_if_radiative_eV": 3.81, "emission_width_at_300_K_eV": 1.16}}, "ground_state": {"method": "r²SCAN+rVV10", "program": "our DFT code", "energy_above_hull_meV_per_atom": 0, "magnetic_order": "none"}, "notes_on_the_results": {"notes": ["Aligned by the mean electrostatic potential, HSE06's valence-band top lies 0.78 eV below r²SCAN+rVV10's, and its conduction-band bottom 0.38 eV above r²SCAN+rVV10's, whose gap is 5.35 eV with the supercell's settings. Unless it is said below, a deep level stays put while those edges move, so its depth changes by that edge's shift.", "At a charge of +1, it has 3 O at 1.87 to 1.91 Å and 1 H at 2.27 Å, and one O atom has moved 0.9 Å towards it. At a charge of 0, with one unpaired electron and 54% of the atoms' spin on one Li and one O, it has 2 O at 1.84 Å, and one H atom has moved 2.2 Å away from it. At a charge of −1, it has 2 O at 1.86 to 1.96 Å, and one H atom has moved 2.2 Å away from it.", "From its element at 0 K, whatever else that would form, it costs 2.46 eV less.", "At a charge of 0 the defect can capture a hole from the valence-band top, which frees 6.27 eV. The atoms then rearrange, by 23.6 amu^½ Å in mass-weighted distance, and give 2.46 eV to phonons, so the emission peaks at 3.81 eV. Of that relaxation, 0.60 eV is the correction for the cell's size, mostly for the ions' polarisation beyond it. The motion and its forces are only those within the cell. An atom moves by 1.5 Å or more, so that distance is too long if a like site lies nearer. By the forces that set off that motion, the phonons' mean energy is 94 meV, and so the Huang–Rhys factor is 26. That makes the band 1.13 eV wide at half its height in the cold, and 1.16 eV at 300 K. The two states' parabolas cross 1.5 eV up, which is the classical barrier to capture without light. Any error in HSE06's gap passes into these energies. One pair of parabolas doesn't describe so long a move, so the phonons' energy, the Huang–Rhys factor and the barrier can't be trusted. The hole is taken from its band's edge, though by this method it first traps itself in this crystal, by 1.72 eV, which would lower the zero-phonon line by as much. In our tests in GaN, this method's emission peaks were 0.15 to 0.9 eV too low.", "At a charge of −1 the defect has more electrons than its kind usually holds. The extra electrons may be trapped on the host's atoms beside it, and no run shows whether they would be lower if trapped far away.", "A charge more negative than 0 would be unusual for this defect, and isn't counted. Whether a charge more negative than 0 is stable isn't known, since that turns on an energy that this method can't give.", "These numbers aren't settled, and are only for information. With the Fermi level at the valence-band top, the formation energy came out at 10.18 eV at a charge of −1. Counted from the valence-band top, the runs put the level (0/−1) at 6.37 eV.", "H₂ and O₂ are taken as no richer than at 1000 K and 1 bar, and all else is at 0 K. With the Fermi level less than 2.45 eV above the valence-band top its energy is below zero, so it would form until it had pushed the Fermi level back.", "Only its likeliest places were calculated, so a lower one may have been missed. At a charge of 0 and −1 it has pushed one H so far that it may have taken that atom's site, and left that atom as the interstitial. The two may then cost less apart. Only the nearest neighbours are listed, so longer bonds may be left out. HSE06 often makes so wide a gap too narrow, by a few tenths of an eV or, in the widest, by over 2 eV, so levels may lie further from one edge or both than is given, and one just inside the true gap may be missed. The edges' error also passes into the formation energies of charged states, and of those with a shallow or localised carrier.", "The remaining notes are on the crystal's structure and ground state.", "Its volume ends 6% smaller than in the measured structure from which it began. The calculation leaves out thermal and zero-point expansion."], "on_the_method": {"known_error": "This sort of defect wasn't checked systematically, but donors' levels deeper than 0.1 eV were 0.4 eV from measured ones on average, and anion vacancies' 0.6 eV; formation energies were 0.5 eV off for Schottky and Frenkel pairs, nearly all in halides, and a like calculation of neutral oxygen vacancies was 0.8 eV off."}}, "run_times": {"this_property": ["Our DFT code, r²SCAN single point, 2 runs (48 atoms): 7 s (24 k-points) and 13 s (80 k-points) on 16 vCPUs (AMD EPYC).", "Our DFT code, r²SCAN single point with band energies, 2 runs (48 atoms, 24 k-points): 8 s (bands at 21 k-points) and 16 s (bands at 72 k-points) on 16 vCPUs (AMD EPYC).", "Our DFT code, HSE06 single point with band energies (48 atoms, 12 k-points, bands at 2 k-points): 1.9 min on 16 vCPUs (AMD EPYC).", "Our DFT code, r²SCAN single point with band energies (48 atoms, 48 k-points, bands at 4 k-points): 9 s on 16 vCPUs (AMD EPYC).", "Our DFT code, r²SCAN DFPT Γ-point phonons, permittivity and Born charges with their ground state (48 atoms, 24 k-points, further k-points of its own for the field's response): 74 s on 16 vCPUs (AMD EPYC).", "pydefect, finite-size charge corrections, 9 runs: 2 to 3 s each on 4 vCPUs (AMD EPYC), summing to 24 s.", "Its runs, timed or not, include those on the perfect crystal, and any on an element, but not those behind its hull of competing phases."]}}